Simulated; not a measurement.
{"defect": "a dangling bond on C, backed by three Si", "passivant": "F", "place": "0.9 Å into the 4H-SiC from interface 2, the C face, (000-1), of 4H-SiC under SiO₂", "stack": "SiO₂ on the polar faces of 4H-SiC", "series": ["one dangling bond's passivants (at H187, a dangling bond on C, backed by three Si) in a stack of SiO₂ on the polar faces of 4H-SiC, by the passivant", "F on the dangling bonds in a stack of SiO₂ on the polar faces of 4H-SiC"], "model": "The clean cell has 282 atoms and is 11.1 × 11.1 Å in the plane. It repeats 15 Å of 4H-SiC and 11 Å of amorphous SiO₂, with no vacuum. In the plane the 4H-SiC has r²SCAN's lattice constant (a = 3.078 Å). The film is one small, fully bonded network of about 2.2 g/cm³, which stands in for the glass. Interface 1 has 11 Si–O bonds to the film, with one C adatom on three Si. Interface 2 has eight C–Si and three C–O bonds to the film. The cell is one of 48 networks that were annealed by switching bonds under a model of springs, with eight H atoms on chosen sorts of site. The learned potential PET-MAD relaxed the lowest, and r²SCAN chose among eight for a low energy, a clean gap, a small field in the channel and a usual density. The cell was aged until 47 anneals and pushes with PET-MAD proposed nothing that r²SCAN put 0.01 eV lower. r²SCAN then relaxed its atoms and its period. A real interface has many local structures, and this is only one.", "method": "Plane-wave PAW DFT in our DFT code, with waves that fade out about a cutoff of 510 eV and end at 561, the one k-point (¼, ¼, ¼) and 0.01 eV of Gaussian smearing. The meta-GGA r²SCAN and the screened hybrid HSE06 each relaxed all the atoms, at a fixed lattice. The learned potential PET-MAD, which knows no charge, relaxed 12 starts of the bare defect and 40 with the passivant, and proposed their forms. Rough neutral single points, and then the relaxed states' orbitals, suggested which charges could be stable with the Fermi level between about -1.6 and 4.7 eV on HSE06's scale below. No charge past ±4 was tried, nor past ±2 in a cell that differs from the clean one only by an O atom or an added H. r²SCAN relaxed the likeliest forms, and any that were built by rule, with the charge +1, 0 or −1 when bare and 0 with the passivant. In each charge that the passivated one held, it also relaxed any new form among the lowest two that another learned potential found from those forms and 32 or more distortions. For the passivated defect that search had two rounds, whose starts and forms are counted together, repeats included. The second had more and other distortions, and handed up to twice as many forms to r²SCAN. HSE06 relaxed the lowest of them, and further starts. Each charge's lowest state was then solved again with a free spin and a search for lower electronic states. A charge counts only if it stays at the defect, and its periodic images are removed by this study's own solution of Komsa and Pasquarello's model for layered dielectrics. The single points are only of the charges that HSE06 holds. So small a cell can't show a shallow level. A layer's band edges are calculated apart, in the same functional on a k-mesh, and lined up by the potential at its inner atoms. They are the bulk material's, and lack a thin layer's confinement, though a monolayer's are those of the lone sheet. A crystal's have r²SCAN's shift from spin–orbit coupling, which nothing else has, and a glass's lie in the tails of its bands. No energy has vibrations or temperature.", "known_errors": "Against 10 measured activation energies of H₂'s reaction with dangling bonds and of the H's loss, with zero-point terms, HSE06 was 0.35 eV off on average (16% of their size). That missed our marks, but beat predicting no change between like cases. The others' mean misses were: HISS 0.36 eV (17%), r²SCAN 0.39 eV (18%). At the Si and Ge of a channel, its barriers counted from H₂ in the gas were on average 0.33 eV too low (21%), and its energies to free an H atom 0.48 eV too high (18%). Some of the measured barriers count from H₂ dissolved in the oxide, which could move that first error by 0.1 eV (6%) either way. Those are all in Si, SiGe, SiC or SiO₂, and no other material's, passivant's or step's energy was checked. r²SCAN's anharmonic X–H stretches were on average 2.6% from 12 measured ones, some of them on free surfaces. That failed our check, as it did no better between like cases than predicting no change. Against 10 measured levels of dangling bonds at Si and SiC under SiO₂, HSE06 was 0.58 eV off on average (28% of the gap). That failed our check, as it did no better between like cases than predicting no change. On Si its +1/0 levels were on average 0.31 eV too low (28%), and its 0/−1 levels 0.13 eV too high (12%). On SiC those of a C adatom over a second-layer C, which may not be the measured centre, were 2.01 eV too high (62%). On the hollow site, which was tried afterwards, its +1/0 level was 0.43 eV too low (13%), and its 0/−1 level 0.92 eV too high (28%). Against 46 measured levels of main-group defects in bulk crystals, placed in the middle of such stacks' channels, HSE06 gave a value for 43, and was 0.13 eV off on average (7% of the gap). That missed our marks, but beat predicting no change between like cases. Against 24 measured levels of transition metals placed likewise, HSE06 was 0.18 eV off on average (13% of the gap). That passed our check. Against 9 measured levels in insulators, which are less surely assigned, HSE06 gave a value for 7, and was 0.54 eV off on average (8% of the insulator's calculated gap), mostly too low. That missed our marks, but beat predicting no change between like cases. Against 36 measured valence offsets at insulators, HSE06 was 0.73 eV off on average (36% of their size), mostly too low. That missed our marks, but beat predicting no change between like cases. HSE06's isotropic hyperfine couplings were a median of 22% from 9 measured ones. That missed our marks, but beat predicting no change between like cases. This stack's HSE06 barrier for holes from 4H-SiC into amorphous SiO₂, at its (0001) face, is 0.64 eV (23%) under the median of 4 laboratories' measurements, which span 1.1 eV. This stack's HSE06 barrier for electrons from the valence edge of 4H-SiC into amorphous SiO₂, at its (0001) face, is 0.72 eV (12%) under one laboratory's measurement. A 4×4 k-mesh moved r²SCAN's formation energies of seven defects by up to 0.03 eV (about 1%) in a stack on Si that is 12 Å wide, and a Si vacancy's by 0.18 eV (about 5%) in one of 11 Å. The search for forms had one round unless the method says two, and it can miss a lower one, above all in a glass. After one round, a harder search put some charge over 0.1 eV lower in r²SCAN in 18 of 70 random defects, by 0.55 eV on average (19% of those formation energies) and up to 1.3. After two, a third round did so in 8 of 50 others, by 0.47 eV on average (23% of those formation energies) and up to 1.0. A state with fewer than two unpaired electrons had our DFT code's light search for lower electronic states, and its standard one lowered none of 180 such states. In 139 defects, VASP's r²SCAN levels on the same structures differed by 0.02 eV on average (0.8% of the first layer's HSE06 gap). In 73 cases drawn at random, a wider search from another seed found a passivated form over 0.1 eV lower in r²SCAN for 21, by up to 3.44 eV (74% of its binding energy). In 69 cases, VASP's r²SCAN binding energy on the same structures differed by 0.03 eV on average (0.5%).", "notes": ["The stack was built round an H atom at this site, so a larger passivant may have less room than one that was there as the insulator grew.", "In each charge the search preferred forms in which the passivant stays as a cap on that atom. One with other bonds can be lower.", "The lone interstitial: In HSE06's charge +1 it brings the new bonds Si87–F283 and C102–F283. In HSE06's charge −1 it brings the new bonds Si113–F283, Si116–F283 and Si117–F283.", "Bare: At a level outside the gap of 4H-SiC, one of the two charges would in time give its carrier to those bands. It stays at the defect here, since this thin cell's gap is wider or its own atoms hold it.", "With the passivant: No other charge was run, as no form had an orbital at the defect that could take one in that range. This cell can't show a shallow level.", "The interstitial F that some binding energies count from isn't at the named place in every charge. In HSE06 its charge −1 lies 5.1 Å into the 4H-SiC."], "conventions": "Edges, levels and orbitals count from each functional's own valence edge of 4H-SiC, where that layer comes nearest to the bare defect, though a lone interstitial inside that layer counts from the edge at its own place. A built-in field makes that edge vary with depth, which moves any energy that changes the charge. A binding energy is what it takes to remove the passivant, and a reaction energy is negative where passivation gives energy off. An energy at an edge or at mid-gap has the Fermi level there in 4H-SiC, and each defect in its lowest held charge. Atoms keep their numbers in the clean stack, added ones follow those, and z runs across the layers. Each near atom is at its periodic image nearest the defect, so a bond may cross the cell's edge. An IAO charge is an atom's charge in our DFT code's intrinsic atomic orbitals.", "band_edges_eV": {"HSE06": {"4H-SiC": {"valence": 0.0, "conduction": 3.13}, "amorphous SiO₂": {"valence": -2.36, "conduction": 5.11}}, "HISS": {"4H-SiC": {"valence": 0.0, "conduction": 3.67}, "amorphous SiO₂": {"valence": -2.67, "conduction": 5.87}}, "TASK": {"4H-SiC": {"valence": 0.0, "conduction": 2.96}, "amorphous SiO₂": {"valence": -2.12, "conduction": 6.38}}, "r²SCAN": {"4H-SiC": {"valence": 0.0, "conduction": 2.6}, "amorphous SiO₂": {"valence": -1.92, "conduction": 4.44}}, "G₀W₀ from HSE06, in the bulk crystal, on HSE06's scale, with no like correction to the defect's levels": {"known_error": "G₀W₀'s edges aren't shown to be better than the hybrids'. It has no vertex terms or vibrations, its gap of Si is 1.41 eV, or 26% over the 1.12 measured at room temperature, and a start from r²SCAN made seven crystals' gaps 6 to 15% narrower.", "4H-SiC": {"valence": -0.68, "conduction": 3.01}}}, "binding_energy_eV": {"against a free F atom": {"with both in charge 0": {"HSE06": 3.81, "HISS": 3.79, "r²SCAN": 3.9}, "at the valence edge": {"HSE06": 3.81, "HISS": 3.79, "r²SCAN": 3.9}, "at mid-gap": {"HSE06": 3.81, "HISS": 3.79, "r²SCAN": 3.9}, "at the conduction edge": {"HSE06": 2.52, "HISS": 2.39, "r²SCAN": 2.74}}, "against interstitial F, as found at one place 7.3 Å into the 4H-SiC": {"at the valence edge, where HSE06 gives that the charge +1": {"HSE06": 3.59, "r²SCAN": 3.85}, "at mid-gap, where HSE06 gives that the charge −1": {"HSE06": 4.22, "r²SCAN": 3.93}, "at the conduction edge, where HSE06 gives that the charge −1": {"HSE06": 1.36, "r²SCAN": 1.47}}}, "reaction_energy_at_mid-gap_eV": {"exchanging atoms with F₂ molecules": {"HSE06": -3.04, "HISS": -3.14, "r²SCAN": -3.04}, "from HF, giving off 1/2 H₂": {"HSE06": -0.13, "HISS": -0.1, "r²SCAN": -0.23}}, "effect on the gap of 4H-SiC": {"bare, it has a deep level in the gap; with the passivant, it is neutral across the gap": ["HSE06", "HISS", "r²SCAN"]}, "lowest_held_charges_as_the_Fermi_level_rises_through_that_gap": {"bare": {"HSE06": ["0", "−1"], "HISS": ["0", "−1"], "TASK": ["0", "−1"], "r²SCAN": ["0", "−1"]}, "passivated": {"HSE06": ["0"], "HISS": ["0"], "r²SCAN": ["0"]}}, "charge_transition_levels_eV": {"bare": {"+1/0": {"HSE06": -0.14, "HISS": -0.1, "TASK": -0.33}, "0/−1": {"HSE06": 1.84, "HISS": 2.27, "TASK": 1.44, "r²SCAN": 1.45}}, "passivated": "No deep level was found."}, "agreement_of_the_functionals": {"spread_of_the_binding_energy_at_mid-gap": "0.11 eV, or 3% of HSE06's binding energy", "all_give_the_reaction_with_the_elements_one_sign": true, "all_give_one_effect_on_the_gap": true}, "bare_at_mid-gap_in_HSE06": [{"charge": "0", "net_spin_moment_mu_B": 1, "atoms": [{"atom": "C2", "bonds_angstrom": {"Si17": 1.838, "Si19": 1.848, "Si16": 1.849}, "bond_angles_degrees": [112.6, 116.1, 116.9], "iao_charge": -0.82, "iao_charge_in_the_clean_stack": -0.99}], "largest_move_of_a_host_atom_angstrom": {"within 5 Å": 0.16, "beyond": 0.01}, "hirshfeld_spins": {"C2": 0.61}, "hyperfine_couplings_MHz": [{"atom": "C2", "isotope": "C-13", "isotropic": 101.1, "principal_values": [35.8, 35.9, 231.6]}, {"atom": "Si19", "isotope": "Si-29", "isotropic": 34.0, "principal_values": [32.8, 33.3, 36.1]}, {"atom": "C34", "isotope": "C-13", "isotropic": 24.8, "principal_values": [20.0, 20.2, 34.2]}, {"atom": "Si16", "isotope": "Si-29", "isotropic": 31.7, "principal_values": [30.5, 31.2, 33.4]}], "localised_orbitals": [{"eV": 2.3, "spin": "down", "filling": 0.0, "share_on_the_near_atoms": 0.88, "largest_shares": {"C2": 0.56}}], "included_correction_for_periodic_images_eV": 0.0}], "passivated_in_HSE06": [{"charge": "0", "net_spin_moment_mu_B": 0, "atoms": [{"atom": "F283", "bonds_angstrom": {"C2": 1.422}, "iao_charge": -0.31}, {"atom": "C2", "bonds_angstrom": {"F283": 1.422, "Si17": 1.879, "Si19": 1.896, "Si16": 1.902}, "bond_angles_degrees": [103.9, 108.6, 108.7, 109.4, 112.7, 113.1], "iao_charge": -0.49, "iao_charge_in_the_clean_stack": -0.99}], "new_bonds_angstrom": {"C2–F283": 1.42}, "largest_move_of_a_host_atom_angstrom": {"within 5 Å": 0.15, "beyond": 0.04}, "included_correction_for_periodic_images_eV": 0.0, "near_atoms_angstrom": {"F283": [-0.07, 0.02, -0.71], "C2": [0.07, -0.02, 0.71], "Si17": [-1.23, 1.19, 1.33], "Si19": [1.84, 0.49, 1.16], "Si16": [-0.36, -1.77, 1.31], "O266": [1.72, -1.54, -1.76], "O256": [-1.12, 2.68, -0.76], "C13": [-2.89, 0.63, 0.7], "C3": [-0.85, 2.89, 0.64], "C11": [0.93, -2.94, 0.66], "C1": [-2.06, -2.3, 0.67], "C7": [2.24, 2.22, 0.42], "O246": [-2.43, -1.05, -1.79], "Si206": [0.93, -2.81, -1.19], "C5": [3.13, -0.78, 0.55], "O251": [-0.57, -2.86, -1.75], "C34": [1.8, 0.48, 3.08], "C32": [-1.2, 1.2, 3.19], "C31": [-0.35, -1.74, 3.18]}}], "binding_energy_in_a_second_code_eV": {"about": "r²SCAN single points on the same structures, against a free F atom, with both cells in charge 0 and no correction for their images.", "VASP 6.6.1": 3.88, "our DFT code": 3.9}, "run_times": ["r²SCAN relaxation in our DFT code, 20 runs (281 to 283 atoms): 48 to 709 s each on 16 vCPUs (AMD EPYC, AMD EPYC 9755, Intel Xeon, Intel Xeon 6975P-C).", "search of the defect's forms with the learned potential PET-MAD, 5 runs (281 to 283 atoms): 210 to 486 s each on 16 vCPUs (AMD EPYC, Intel Xeon).", "r²SCAN single point with a search for lower states in our DFT code, 8 runs (281 to 283 atoms): 93 to 405 s each on 16 vCPUs (AMD EPYC, AMD EPYC 9755, Intel Xeon 6975P-C).", "r²SCAN rough single points on the proposed forms in our DFT code, 9 runs (281 to 283 atoms): 27 to 239 s each on 16 vCPUs (AMD EPYC, Intel Xeon, Intel Xeon 6975P-C).", "HSE06 relaxation in our DFT code, 8 runs (281 to 283 atoms): 195 to 1,513 s each on 16 vCPUs (AMD EPYC, AMD EPYC 9755, Intel Xeon 6975P-C, Intel Xeon Platinum 8488C).", "HSE06 single point with a search for lower states in our DFT code (282 atoms): 29 s on one H200.", "HSE06 single point with a search for lower states in our DFT code, 7 runs (281 to 283 atoms): 420 to 1,158 s each on 32 vCPUs (AMD EPYC, AMD EPYC 9755, Intel Xeon).", "HISS single point with a search for lower states in our DFT code, 4 runs (281 to 282 atoms): 581 to 713 s each on 32 vCPUs (AMD EPYC, Intel Xeon).", "HISS single point with a search for lower states in our DFT code (282 atoms): 53 s on one H200.", "TASK single point with a search for lower states in our DFT code, 4 runs (281 to 282 atoms): 84 to 667 s each on 16 vCPUs (AMD EPYC, Intel Xeon 6975P-C).", "relaxations with a learned potential, and not DFT, 8 runs (282 to 283 atoms): 9 to 15 s each on one shared H100."]}